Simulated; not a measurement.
{"formula": "Ti3MoIr2", "space_group": "Cmmm", "property": "orbital make-up of the electronic states", "method": {"name": "r²SCAN, with Löwdin's projections of the states", "program": "our DFT code", "known_error": "In our tests on 61 crystals, our DFT code and VASP agreed within 0.05 eV on a centre and 1 point on a share nine times in ten, but another choice of orbitals often changes a share by 10 to 60% of itself, and typically moves a centre by 0.1 eV, or by 0.3 for an early metal's d and 0.7 for a metal's p."}, "notes": ["Our DFT code projects the states on free atoms' orbitals, made orthogonal by Löwdin's method, and our own script averages over energy, so counts and shares are approximate.", "A shell's centre is the mean energy of the middle 80% of its filled states, over all its element's atoms, and its marks are the means around their 10% and 90% points. Its count includes its share of the bonds, so a formally empty shell has one too.", "Energies are from the Fermi level, and states are counted down to −12 eV, or −17 for Ti 3d and Mo 4d. A shell may have gaps between its marks, so its centre is a mean and needn't be a level. Weight in a distant band can pull a mark far out, and the centre too.", "Densities of states are of both spins, and are converged to about 5%, except beside narrow peaks and in dips. Those at the Fermi level are averaged over about 0.1 eV, so beside a steep edge they take in its tail.", "The rest of the states lies in shells that aren't named, such as most elements' outer s, or in no orbital, as between the atoms. Most metals' empty p shells aren't projected on, so their neighbours' counts and shares take in part of that weight.", "These states are calculated without spin–orbit coupling, which would split Ir 5d."], "structure": {"cell": {"a": 4.401, "b": 13.165, "c": 3.099}, "sites": [["Ti", "2a", 0, 0, 0], ["Ti", "4i", 0, 0.3368, 0], ["Mo", "2c", 0.5, 0, 0.5], ["Ir", "4j", 0, 0.1683, 0.5]], "relaxed_in": "r²SCAN", "starting_structure": "a calculated one from the Alexandria database"}, "values": {"filled_shells": {"Ti 3d": {"electrons_per_atom": 2.8, "centre_eV": -2.62, "lower_mark_eV": -5.1, "upper_mark_eV": -0.8}, "Mo 4d": {"electrons_per_atom": 5.5, "centre_eV": -2.09, "lower_mark_eV": -4.3, "upper_mark_eV": -0.7}, "Ir 5d": {"electrons_per_atom": 7.9, "centre_eV": -3.86, "lower_mark_eV": -5.3, "upper_mark_eV": -2.2}}, "states_at_the_fermi_level_per_eV_per_atom": 0.37, "mean_states_per_eV_per_atom_in_ranges_from_the_fermi_level": {"−1.5 to 0 eV": 0.7, "−0.3 to 0 eV": 0.27, "0 to 0.3 eV": 0.44, "0 to 1.5 eV": 1.2}, "shares_at_the_fermi_level_percent": {"Ti 3d": 46, "Ir 5d": 26, "Mo 4d": 14, "the rest": 15}, "states_at_the_fermi_level_per_eV_per_atom_of_its_element": {"Ti 3d": 0.33, "Mo 4d": 0.3, "Ir 5d": 0.28}}, "ground_state": {"method": "r²SCAN", "program": "our DFT code", "energy_above_hull_meV_per_atom": 0, "magnetic_order": "none"}, "notes_on_the_results": {"notes": ["Within 1.5 eV of the Fermi level the density of states, per eV and atom and averaged over about 0.1 eV, is highest (1.79) at +1.35 eV. Within 1.5 eV of the Fermi level it is lowest (0.25) at −0.15 eV."]}, "run_times": {"this_property": ["Our DFT code, r²SCAN single point with density of states (6 atoms, 891 k-points, 5,376-point k-mesh for the density of states): 25 s on 16 vCPUs (AMD EPYC)."]}}